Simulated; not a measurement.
{"formula": "Ir2P", "space_group": "Fm-3m", "property": "phonon-limited electrical resistivity", "method": {"name": "Harmonic phonons and their coupling to the electrons by linear response in r²SCAN, without spin–orbit coupling, and then the Boltzmann equation, whose result our own script scales to the converged plasma energy", "program": "dft", "known_error": "In our tests it gave 0.35 to 1.6 times the measured resistivities of 37 compounds, and typically 0.85 times."}, "notes": ["The mesh of phonons stands for a supercell 12 Å wide. The electrons' smearing of 0.4 eV, with which the phonons were calculated, can hide a weak charge-density wave. For the sums over the Fermi surface, the phonons and their coupling were interpolated onto a much denser mesh.", "The wire is a square one along an edge of the cubic cell, whose walls scatter every electron diffusely. Wires in other directions may differ: in our two tests on cubic metals, they gave up to 7% more in NiAl, and about twice as much in ReO₃.", "Spin–orbit coupling is left out, which may matter with Ir.", "In our tests on 20 superconductors, λ in r²SCAN was typically 1.5 times the value inferred from experiment."], "caution": "Some of these results are doubtful; see the notes after them.", "structure": {"cell": {"a": 5.548}, "sites": [["Ir", "8c", 0.25, 0.25, 0.25], ["P", "4a", 0, 0, 0]], "relaxed_in": "r²SCAN", "starting_structure": "a measured one from the Crystallography Open Database"}, "values": {"resistivity_300K_microohm_cm": 3.9, "resistivity_rise_300K_percent_per_K": 0.37, "resistivity_77K_microohm_cm": 0.63, "resistivity_of_8nm_wire_along_best_of_three_axes_300K_microohm_cm": 13, "current_weighted_mean_free_path_300K_nm": 24, "drude_lifetime_300K_fs": 20, "electronic_thermal_conductivity_by_wiedemann_franz_300K_W_per_m_K": 190, "plasma_energy_eV": 7.9, "root_mean_square_fermi_speed_1e6_m_per_s": 1.17, "states_of_both_spins_at_fermi_level_per_eV_per_atom": 0.25, "electron_phonon_coupling_lambda": 0.25, "transport_electron_phonon_coupling": 0.22, "phonon_energy_below_which_half_of_the_transport_coupling_lies_meV": 16, "phonon_energy_below_which_half_of_the_resistivity_at_77K_lies_meV": 12}, "ground_state": {"method": "r²SCAN", "program": "dft", "energy_above_hull_meV_per_atom": 0, "magnetic_order": "none"}, "notes_on_the_results": {"notes": ["A separate calculation in PBEsol, with spin–orbit coupling, gave 6.1 μΩ cm at 300 K, so either value may be well off.", "In μΩ cm, the resistivity is 1207 times the transport coupling, λ_tr, over the square of the plasma energy in eV, times 0.94 for how fully 300 K excites the phonons, and times 0.99 for the rest: the current favours the states that scatter least, and the bands change within kT of the Fermi level. The rise with temperature and the value at 77 K are by Ziman's formula, which at 77 K lay 10 to 80% above the full Boltzmann equation in our tests.", "The mean free path isn't scaled to the converged plasma energy, and its convergence with the mesh for the Fermi surface wasn't checked. With an eighth of the points on the mesh for the Fermi surface, the resistivity comes out within 1%, and the wire's differs by under 1%. The full mesh's density of states is within 3% of the converged one. The phonons' own mesh wasn't refined. The phonons were calculated directly at none of the wavevectors that would double the primitive cell, so an instability there could be missed."]}, "run_times": {"this_property": ["r²SCAN single point (3 atoms, 6×6×6 k-mesh): 3 s on 4 vCPUs (Intel Xeon).", "r²SCAN relaxation, 2 runs (3 atoms): 4 s (1,024 k-points, 4 steps) and 7 s (17×17×17 k-mesh, 2 steps) on 4 vCPUs (Intel Xeon).", "r²SCAN DFPT electron–phonon coupling with its ground state, Boltzmann resistivity and Eliashberg equations (3 atoms, 9×9×9 k-mesh, 3×3×3 q-mesh, 26×26×26 fine k- and q-mesh): 4.6 min on 16 vCPUs (Intel Xeon).", "Together these used 75 vCPU-minutes."]}}